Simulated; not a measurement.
{"formula": "NbNi4Rh", "space_group": "F-43m", "property": "surface energy and work function", "of": {"face": "(1 0 0)", "termination": "half a plane of Rh, with 2 Ni at 0.83 Å beneath it as cut"}, "method": {"name": "r²SCAN on a slab", "program": "dft", "known_error": "In our r²SCAN tests on four faces of Fe and Ni, work functions were 0.25 to 1.0 eV too low, and Fe's mean surface energy matched measurement; other magnets' are untested."}, "notes": ["The slab was started in the crystal's magnetic order, and no other was tried at the face.", "The surface stress is rough: in our test on one face of a metal, it went from 0.8 to 1.9 N/m with the mesh and the thickness.", "The moments are sizes, for each element's outermost atoms, however deep those lie. Each is within a sphere whose radius is about 0.4 of its atom's shortest bond, so a change in that bond at the face changes the value by that alone.", "The cut leaves half of one plane on each side, and a face that ends in a whole plane can have very different values.", "The cut breaks 27.5 Ni–Rh (2.74 Å), 18.3 Nb–Ni (2.74 Å), 18.3 Ni–Ni (2.35 Å) and 9.2 Nb–Rh (2.86 Å) bonds per nm², for the two new faces together.", "The slab is bare and stoichiometric. A learned potential (PET-OMat) chose its cut and starting positions, from which r²SCAN relaxed it. A reconstruction may have been missed, and no other thickness was tried."], "caution": "The crystal's structure or ground state is in some doubt; see the notes after the results.", "structure": {"cell": {"a": 6.609}, "sites": [["Nb", "4a", 0, 0, 0], ["Ni", "16e", 0.6241, 0.6241, 0.6241], ["Rh", "4c", 0.25, 0.25, 0.25]], "relaxed_in": "r²SCAN", "starting_structure": "a calculated one from the Open Quantum Materials Database", "slab": {"atoms": 48, "thickness_A": 13.2, "surface_cell": {"a": 6.61, "b": 6.61, "gamma": 90.0}}}, "values": {"surface_energy_J_per_m2": 2.66, "work_function_eV": 4.81, "tensile_surface_stress_averaged_over_directions_N_per_m": 1.5, "outer_atoms_move_out_from_slab_middle_A": {"Rh": -0.32}, "moment_within_spheres_of_topmost_atoms_μB": {"Rh": 0.46, "Ni": 0.65}, "their_moment_within_spheres_in_the_crystal_μB": {"Rh": 0.46, "Ni": 0.43}}, "ground_state": {"method": "r²SCAN", "program": "dft", "energy_above_hull_meV_per_atom": 0, "magnetic_order": "ferromagnetic"}, "notes_on_the_results": {"notes": ["Another cut of this face gives 2.72 J/m², as the mean of its two sides.", "The remaining notes are on the crystal's structure and ground state.", "DFT often gives a metal weak moments that the real one lacks, so this one's may not be real.", "The ground state leaves out spin–orbit coupling, which is strong on Rh, and can change or remove the moments, and with them the order and any gap."]}, "run_times": {"this_property": ["The learned potential PET-OMat, first guess at the structure, which DFT may not use (6 atoms): 9 s on 4 vCPUs (Intel Xeon).", "The learned potential PET-OMat, screening and relaxations of candidate slabs, 3 runs (at most 96 atoms): from 48 s (1 face) to 2.7 min (7 faces) on 16 vCPUs, summing to 4.3 min.", "r²SCAN relaxation in a fixed cell, 6 runs (spin-polarised, cell with vacuum): from 29 s (18 atoms, 64 k-points, 4 steps) to 3.9 min (30 atoms, 48 k-points, 5 steps) on 16 vCPUs (Intel Xeon), summing to 13 min.", "r²SCAN single point, 7 runs (spin-polarised): from 55 s (18 atoms, 144 k-points, cell with vacuum) to 3.9 min (30 atoms, 108 k-points, cell with vacuum) on 16 vCPUs (Intel Xeon), summing to 18 min.", "r²SCAN single point, 3 runs (6 atoms, spin-polarised): from 4.0 min (2,448 k-points) to 8.7 min (3,024 k-points) on 4 vCPUs (Intel Xeon), summing to 17 min.", "Together these used 10 vCPU-hours.", "These runs were for 6 cuts of its faces together."]}}